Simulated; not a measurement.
{"formula": "NaSrFe4As4", "space_group": "Cmmm", "property": "orbital make-up of the electronic states", "method": {"name": "r²SCAN, with Löwdin's projections of the states", "program": "our DFT code", "known_error": "In our tests on 61 crystals, our DFT code and VASP agreed within 0.05 eV on a centre and 1 point on a share nine times in ten, but another choice of orbitals often changes a share by 10 to 60% of itself, and typically moves a centre by 0.1 eV, or by 0.3 for an early metal's d and 0.7 for a metal's p."}, "notes": ["Our DFT code projects the states on free atoms' orbitals, made orthogonal by Löwdin's method, and our own script averages over energy, so counts and shares are approximate.", "A shell's centre is the mean energy of the middle 80% of its filled states, over all its element's atoms, and its marks are the means around their 10% and 90% points. Its count includes its share of the bonds, so a formally empty shell has one too.", "Energies are from the Fermi level, and states are counted down to −12 eV, or −17 for As 4s and As 4p. A shell may have gaps between its marks, so its centre is a mean and needn't be a level. Weight in a distant band can pull a mark far out, and the centre too.", "Densities of states are of both spins, and are converged to about 5%, except beside narrow peaks and in dips. Those at the Fermi level are averaged over about 0.1 eV, so beside a steep edge they take in its tail.", "The rest of the states lies in shells that aren't named, such as most elements' outer s, or in no orbital, as between the atoms. Most metals' empty p shells aren't projected on, so their neighbours' counts and shares take in part of that weight.", "The empty d shell of Sr is projected on for the shares, and not for the counts.", "The d shell of Sr is wide enough to take in part of the neighbours' states, so its weight at the Fermi level can be too high.", "The remaining notes are on the crystal's structure and ground state.", "r²SCAN puts the magnetic metals Cr, Fe and Co too low in energy beside many of their compounds, so one that has been made can seem unstable, most of all where that element is among its competing phases.", "In square sheets of Fe in tetrahedra, r²SCAN gives moments that are too large, and often a gap. Real crystals with such sheets are mostly metals, with smaller moments or, as in FeSe and LiFeAs, no magnetic order.", "r²SCAN can give a metal moments that are too large, or that the real one lacks, and can choose the wrong order."], "structure": {"cell": {"a": 5.646, "b": 13.01, "c": 5.346}, "sites": [["Na", "2a", 0, 0, 0], ["Sr", "2c", 0.5, 0, 0.5], ["Fe", "8m", 0.25, 0.25, 0.2627], ["As", "4i", 0, 0.3575, 0], ["As", "4j", 0, 0.1339, 0.5]], "relaxed_in": "r²SCAN", "starting_structure": "a calculated one, made by putting other elements into a structure from the Materials Project or the Crystallography Open Database and relaxing it with the learned potential PET-OMat"}, "values": {"filled_shells": {"Fe 3d": {"electrons_per_atom": 6.7, "centre_eV": -3.32, "lower_mark_eV": -5.1, "upper_mark_eV": -1.1}, "As 4s": {"electrons_per_atom": 1.7, "centre_eV": -11.56, "lower_mark_eV": -12.3, "upper_mark_eV": -7.4}, "As 4p": {"electrons_per_atom": 4.2, "centre_eV": -3.51, "lower_mark_eV": -5.5, "upper_mark_eV": -1.3}}, "states_at_the_fermi_level_per_eV_per_atom": 0.45, "mean_states_per_eV_per_atom_in_ranges_from_the_fermi_level": {"−1.5 to 0 eV": 0.49, "−0.3 to 0 eV": 0.24, "0 to 0.3 eV": 0.43, "0 to 1.5 eV": 0.88}, "shares_at_the_fermi_level_percent": {"Fe 3d": 79, "As 4p": 9, "Sr 4d": 5, "As 4s": 1, "the rest": 6}, "states_at_the_fermi_level_per_eV_per_atom_of_its_element": {"Sr 4d": 0.21, "Fe 3d": 0.89, "As 4s": 0.013, "As 4p": 0.097}}, "ground_state": {"method": "r²SCAN", "program": "our DFT code", "energy_above_hull_meV_per_atom": 1, "magnetic_order": "antiferromagnetic"}, "notes_on_the_results": {"notes": ["Within 1.5 eV of the Fermi level the density of states, per eV and atom and averaged over about 0.1 eV, is highest (1.50) at +1.10 eV. It stays above half of that from +0.48 to +1.38 eV. Within 1.5 eV of the Fermi level it is lowest (0.18) at −0.25 eV."]}, "run_times": {"this_property": ["Our DFT code, r²SCAN single point with density of states, 2 runs (20 atoms, 196 k-points, 1,014-point k-mesh for the density of states, spin-polarised): 82 s to 2.9 min each on 16 vCPUs.", "Of these, the runs added for the analysis of the shells (methods run: r²SCAN) used 46 vCPU-minutes.", "Of these, the runs added for the analysis of the Fermi level (methods run: r²SCAN) used 22 vCPU-minutes.", "A calculation may also rest on runs that weren't added for it."]}}